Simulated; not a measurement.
{"formula": "Ca3SbO6", "space_group": "R-3", "property": "orbital make-up of the electronic states", "method": {"name": "r²SCAN, with Löwdin's projections of the states", "program": "our DFT code", "known_error": "In our tests on 61 crystals, our DFT code and VASP agreed within 0.05 eV on a centre and 1 point on a share nine times in ten, but another choice of orbitals often changes a share by 10 to 60% of itself, and typically moves a centre by 0.1 eV, or by 0.3 for an early metal's d and 0.7 for a metal's p."}, "notes": ["Our DFT code projects the states on free atoms' orbitals, made orthogonal by Löwdin's method, and our own script averages over energy, so counts and shares are approximate.", "A shell's centre is the mean energy of the middle 80% of its filled states, over all its element's atoms, and its marks are the means around their 10% and 90% points. Its count includes its share of the bonds, so a formally empty shell has one too.", "What a shell has below the lowest energy that is counted, as in the 2s bands of N, O and F, is left out, so its count can be short.", "Energies are from the Fermi level, and states are counted down to −12 eV, or −17 for Sb 5s. A shell may have gaps between its marks, so its centre is a mean and needn't be a level. Weight in a distant band can pull a mark far out, and the centre too.", "Densities of states are of both spins, and are converged to about 5%, except beside narrow peaks and in dips. Those at the Fermi level are averaged over about 0.1 eV, so beside a steep edge they take in its tail.", "The rest of the states lies in shells that aren't named, such as most elements' outer s, or in no orbital, as between the atoms. Most metals' empty p shells aren't projected on, so their neighbours' counts and shares take in part of that weight.", "The empty d shell of Ca is projected on for the shares, and not for the counts.", "The d shell of Ca is wide enough to take in part of the neighbours' states, so its weight at the Fermi level can be too high.", "These states are calculated without spin–orbit coupling, which would split Sb 5p.", "The remaining notes are on the crystal's structure and ground state.", "Without a U, r²SCAN can turn an insulating oxide or halide with moments into a metal.", "r²SCAN can give a metal moments that are too large, or that the real one lacks, and can choose the wrong order."], "structure": {"cell": {"a": 9.488, "c": 11.078}, "sites": [["Ca", "18f", 0.0381, 0.2682, 0.2073], ["Sb", "3a", 0, 0, 0], ["Sb", "3b", 0, 0, 0.5], ["O", "18f", 0.026, 0.1783, 0.8918], ["O", "18f", 0.0288, 0.1906, 0.4045]], "relaxed_in": "r²SCAN", "starting_structure": "a calculated one from the Alexandria database"}, "values": {"filled_shells": {"Sb 5s": {"electrons_per_atom": 0.6, "centre_eV": -6.86, "lower_mark_eV": -7.0, "upper_mark_eV": -6.7}, "Sb 5p": {"electrons_per_atom": 1.0, "centre_eV": -3.71, "lower_mark_eV": -3.9, "upper_mark_eV": -3.4}, "O 2p": {"electrons_per_atom": 5.2, "centre_eV": -1.51, "lower_mark_eV": -3.9, "upper_mark_eV": -0.4}}, "states_at_the_fermi_level_per_eV_per_atom": 0.69, "mean_states_per_eV_per_atom_in_ranges_from_the_fermi_level": {"−1.5 to 0 eV": 1.31, "−0.3 to 0 eV": 0.55, "0 to 0.3 eV": 0.33, "0 to 1.5 eV": 0.067}, "shares_at_the_fermi_level_percent": {"O 2p": 95, "Ca 3d": 3, "the rest": 2}, "states_at_the_fermi_level_per_eV_per_atom_of_its_element": {"Ca 3d": 0.077, "Sb 5s": 0.001, "Sb 5p": 0.004, "O 2p": 1.08}}, "ground_state": {"method": "r²SCAN", "program": "our DFT code", "energy_above_hull_meV_per_atom": 56, "magnetic_order": "ferromagnetic"}, "notes_on_the_results": {"notes": ["Within 1.5 eV of the Fermi level the density of states, per eV and atom and averaged over about 0.1 eV, is highest (1.95) at −0.95 eV. It stays above half of that from −1.48 to −0.38 eV. Within 1.5 eV of the Fermi level it is lowest (0.000) at the upper end of that range."]}, "run_times": {"this_property": ["Our DFT code, r²SCAN single point with density of states, 2 runs (20 atoms, 6×6×6 k-mesh, 10×10×10 k-mesh for the density of states, spin-polarised): 69 to 88 s each on 16 vCPUs (AMD EPYC).", "Of these, the runs added for the analysis of the shells (methods run: r²SCAN) used 23 vCPU-minutes.", "Of these, the runs added for the analysis of the Fermi level (methods run: r²SCAN) used 18 vCPU-minutes.", "A calculation may also rest on runs that weren't added for it."]}}